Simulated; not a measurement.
{"formula": "CrNi14Pt", "space_group": "P4/mmm", "property": "magnetocrystalline anisotropy and orbital moments", "method": {"name": "r²SCAN with spin–orbit coupling, in the projected form, by second variation, summed by tetrahedra", "program": "dft", "known_error": "On 20 ferromagnetic metals in our tests, given their measured structures and orders, it had the measured easy direction for 16 and the anisotropy constant within a factor of two for 10, but another order can reverse its sign. r²SCAN has no unique form for spins that can tilt. On 60 random magnets with small cells, in the DFT code but with smearing, older PAW data and coarser k-meshes, the spin–orbit part in its multicollinear form, which we trust less, differed from the projected form's by a median of 21%, and had the other sign for 6. In the projected form, second variation came within 10% of self-consistent runs for 56 of the 58 of those that had both."}, "notes": ["With so heavy an element, second variation can be a third off a self-consistent result.", "The anisotropy is for 0 K, and includes the dipolar energy. We haven't tested the orbital moments against measurements.", "An element's sites are numbered as they come in the structure.", "The remaining notes are on the crystal's structure and ground state.", "r²SCAN puts the magnetic metals Cr, Fe and Co too low in energy beside many of their compounds, so one that has been made can seem unstable, most of all where that element is among its competing phases.", "r²SCAN can give a metal moments that are too large, or that the real one lacks, and can choose the wrong order."], "caution": "Some of these results are doubtful; see the notes after them.", "structure": {"cell": {"a": 5.002, "c": 7.078}, "sites": [["Cr", "1a", 0, 0, 0], ["Ni", "1b", 0, 0, 0.5], ["Ni", "1d", 0.5, 0.5, 0.5], ["Ni", "2e", 0, 0.5, 0.5], ["Ni", "2f", 0, 0.5, 0], ["Ni", "8r", 0.2488, 0.2488, 0.2592], ["Pt", "1c", 0.5, 0.5, 0]], "relaxed_in": "r²SCAN", "starting_structure": "a calculated one from the Alexandria database"}, "values": {"anisotropy_constant_MJ_per_m3": 0.037, "anisotropy_energy_meV_per_magnetic_atom": 0.0027, "easy_axis": "c", "direction_is_clear_of_the_k_point_error": false, "spin_magnetisation_T": 0.9, "orbital_moments_μB": {"spins along c": {"Cr": -0.01, "Ni1": 0.051, "Ni2": 0.064, "Ni3": 0.051, "Ni4": 0.023, "Ni5": 0.049, "Pt": 0.092}, "spins along a": {"Cr": -0.012, "Ni1": 0.047, "Ni2": 0.068, "Ni3": 0.053, "Ni4": 0.033, "Ni5": 0.042, "Pt": 0.112}}}, "ground_state": {"method": "r²SCAN", "program": "dft", "energy_above_hull_meV_per_atom": 64, "magnetic_order": "ferromagnetic"}, "notes_on_the_results": {"notes": ["Spin–orbit coupling is added to the collinear state by second variation. In r²SCAN the spin moments within atomic spheres are Cr 2.90, Ni1 0.87, Ni2 0.92, Ni3 0.82, Ni4 0.69, Ni5 0.79, Pt 0.40 μB. The magnetic atoms are taken to be those of Cr, Ni1, Ni2, Ni3, Ni4 and Ni5.", "The easy axis comes out as c. Spins at right angles to it, along a, cost 0.0027 meV per magnetic atom more, so K = 0.037 MJ/m³, to within about 0.086 from the k-points and how they are summed. K is too near its error, so which direction is easier isn't settled.", "In meV per magnetic atom, the energy along a less that along c is made of +0.0149 from spin–orbit coupling in second variation with smearing, −0.0127 from removing the smearing and +0.0005 from the dipolar fields between the atoms (without a sample's shape). Half the change in each element's spin–orbit energy is Cr −0.0093, Ni +0.0005, Pt +0.0306. That splits what two elements cause together equally between them, and would add up to the first part if second order were exact. Here the shares add up to +0.0218, which is far from it, so they are at best a rough guide to which element causes the anisotropy.", "Orbital moments are means over a site's atoms, projected on orthogonalised (Löwdin) atomic orbitals, in second variation, and positive where parallel to the atom's spin.", "The anisotropy field 2|K|/M would be 0.102 T and the hardness 0.24, but no field, magnetic hardness or energy product is given as a value, since K's sign isn't settled.", "The dipolar part is summed over the spin density of the run without spin–orbit coupling. It leaves out each atom's field on itself, taking an atom to be all the points that lie nearest to it.", "In its projected form, r²SCAN sees the spin density only along the direction that is being tested, so a tilt of the spins away from that direction has no exchange field.", "The finest k-mesh has 5,832 points. The directions' energies are summed on it by tetrahedra, which have no smearing but converge more slowly with the k-mesh. The density, the spin and orbital moments and the elements' shares have a Gaussian smearing of 0.1 eV. The PAW data and the cutoff, of 627 eV, are the defaults of the DFT code."]}, "run_times": {"this_property": ["r²SCAN single point (16 atoms, 216 k-points, spin-polarised): 64 s on 8 vCPUs (Intel Xeon).", "NumPy and SciPy, dipolar sum over the spin density: 11 s on 8 vCPUs (Intel Xeon).", "r²SCAN single point with force-theorem magnetic anisotropy, continued from the converged state, 2 runs (16 atoms, 216 k-points, spin-polarised): 13 min (1,728-point k-mesh for the non-self-consistent bands) and 29 min (5,832-point k-mesh for the non-self-consistent bands) on 8 vCPUs (Intel Xeon).", "Together these used 5.6 vCPU-hours."]}}